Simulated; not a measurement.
{"formula": "C3N3Cl3", "space_group": "C2/c", "property": "band gap", "method": {"name": "HSE06, without phonons or spin–orbit coupling, but for the values that name the coupling", "program": "dft", "known_error": "In our tests on crystals of molecules or rare-gas atoms, HSE06's gap was 2 to 4.6 eV narrower than our G₀W₀'s and 3.8 narrower than one measured band gap, though 0.3 above one edge of absorption."}, "notes": ["Coordinates of k are in the reciprocal axes of the conventional cell."], "structure": {"cell": {"a": 12.795, "b": 7.375, "c": 7.32, "beta": 120.1}, "sites": [["C", "4e", 0, 0.1561, 0.25], ["C", "8f", 0.0899, 0.4162, 0.2615], ["N", "4e", 0, 0.5151, 0.25], ["N", "8f", 0.0958, 0.2368, 0.2613], ["Cl", "4e", 0, 0.9245, 0.25], ["Cl", "8f", 0.2094, 0.4671, 0.7768]], "relaxed_in": "r²SCAN+rVV10", "starting_structure": "a calculated one from the Materials Project"}, "values": {"band_gap_eV": 5.22, "gap_type": "indirect", "valence_top_at": "Γ", "conduction_bottom_at": "zone-boundary point k = (0.5, 0.5, 0)", "least_direct_gap_eV": 5.35, "least_direct_gap_at": "zone-boundary point k = (0.5, 0.5, 0)", "band_gap_with_spin_orbit_eV": 5.22}, "ground_state": {"method": "r²SCAN+rVV10", "program": "dft", "energy_above_hull_meV_per_atom": 103, "band_gap_eV": 4.03, "magnetic_order": "none"}, "notes_on_the_results": {"notes": ["Spin–orbit coupling doesn't change the gap in r²SCAN on this structure, and so is taken not to change HSE06's."]}, "run_times": {"this_property": ["HSE06 single point with band energies (18 atoms, 24 k-points, bands at 7 k-points): 20 s on 16 vCPUs (AMD EPYC).", "r²SCAN single point (18 atoms, 30 k-points): 7 s on 4 vCPUs (AMD EPYC).", "r²SCAN single point (18 atoms, 5×5×5 k-mesh): 8 s on 16 vCPUs (AMD EPYC).", "r²SCAN single point with band energies, 2 runs (18 atoms, 30 k-points): 6 s (bands at 37 k-points) and 9 s (bands at 85 k-points) on 16 vCPUs (AMD EPYC).", "r²SCAN single point with band energies (18 atoms, 30 k-points, bands at 30 k-points): 12 s on 4 vCPUs (AMD EPYC).", "r²SCAN+SOC single point with band energies (18 atoms, 30 k-points, with a search for the band edges over many further k-points): 17 s on 16 vCPUs (AMD EPYC).", "Together these used 17 vCPU-minutes.", "Of these, the runs added for a study of the band edges with spin–orbit coupling (methods run: r²SCAN, r²SCAN+SOC) used 12 vCPU-minutes.", "A calculation may also rest on runs that weren't added for it."]}}